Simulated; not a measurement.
{"formula": "Y2CoGeO6", "space_group": "P2_1/c", "property": "lattice thermal conductivity", "of": {"temperature_K": 600}, "method": {"name": "the phonons' Boltzmann equation with three-phonon, four-phonon and isotope scattering but none by spins, and wave-like tunnelling between branches, on forces from r²SCAN+U", "program": "The DFT code, phono3py 4.13 and FourPhonon 1.3, with our own scripts for the force constants", "known_error": "In our test of r²SCAN near 300 K on 7 crystals with such strongly damped phonons, it was typically a factor of 1.4 from the measured value, and mostly too low. None of those was a metal or a magnet, or held hydrogen."}, "notes": ["The crystal is taken as perfectly ordered, and any mixing of its elements on one kind of site, as in a solid solution, would usually lower the conductivity, and greatly if their masses differ widely.", "The conductivity is a mean over directions, for the perfect lattice as it is at 0 K, whether or not that survives to this temperature.", "The force constants were fitted to the forces in 36 randomly displaced supercells, with Born charges found by perturbation theory with PBEsol+U, on the crystal as relaxed in that, with a U of 3.32 eV on Co.", "The strongest bonds set the cubic forces' share, which says little of a loosely held atom.", "The carriers' medians are weighted by the heat that each mode carries, and that of the free path needn't be the product of the other two. These medians follow whichever modes still carry the heat, so more scattering can raise them.", "Branches are counted from the lowest at each wavevector.", "The phonons' mesh has 315 wavevectors, and a listed mode's share of the heat is that of all its equivalent wavevectors together. The modes nearest Γ also stand for the longer waves that the mesh misses, so their shares, and those of the lowest frequencies, depend on the mesh.", "Tunnelling between branches is in the conductivity, and is left out of the shares of the heat and of the medians.", "The heat capacity and the diffusivity too are the vibrations' alone.", "Wavevectors q are in the reciprocal axes of the conventional cell.", "The remaining notes are on the crystal's structure and ground state.", "In our tests on oxides, the gap in r²SCAN with a U missed measured ones by 0.5 eV on average, and was about as often too wide as too narrow.", "r²SCAN+U can choose the wrong magnetic order, or give one to a crystal that really has none."], "caution": "Some of these results are doubtful; see the notes after them.", "structure": {"cell": {"a": 5.263, "b": 5.591, "c": 9.149, "beta": 124.62}, "sites": [["Y", "4e", 0.2293, 0.0707, 0.7493], ["Co", "2a", 0, 0, 0], ["Ge", "2d", 0.5, 0, 0.5], ["O", "4e", 0.1544, 0.1821, 0.4481], ["O", "4e", 0.2627, 0.7108, 0.4397], ["O", "4e", 0.3731, 0.0396, 0.2621]], "relaxed_in": "r²SCAN+U (U = 2.3 eV on Co)", "starting_structure": "a calculated one from the Alexandria database"}, "values": {"conductivity_W_per_m_K": 3.4, "conductivity_by_axis_W_per_m_K": {"a": 3.3, "b": 3.4, "c": 3.4}, "principal_conductivities_W_per_m_K": [3.3, 3.4, 3.6], "isotopically_pure_conductivity_W_per_m_K": 3.4, "conductivity_in_100_nm_grains_W_per_m_K": 2.9, "conductivity_by_axis_within_one_100_nm_grain_W_per_m_K": {"a": 2.8, "b": 2.9, "c": 2.8}, "frequency_below_which_heat_is_carried_in_100_nm_grains_cm-1": {"50%": 83, "90%": 275}, "percent_of_heat_by_the_lowest_three_branches_in_100_nm_grains": 66, "lattice_thermal_diffusivity_mm2_per_s": 0.99, "isochoric_heat_capacity_MJ_per_m3_K": 3.49, "heat_carriers": {"median_free_path_nm": 19, "median_speed_km_per_s": 3.5, "median_lifetime_ps": 4.3, "percent_of_heat_capacity_that_carries_half_the_heat": 0.5}, "frequency_below_which_heat_is_carried_cm-1": {"50%": 74, "90%": 235}, "percent_of_heat_by_frequency_cm-1": {"0 to 50": 22, "50 to 100": 48, "100 to 150": 10, "150 to 200": 6, "200 to 250": 5, "250 to 300": 2, "300 to 350": 1, "350 to 400": 1, "400 to 450": 1, "over 450": 4}, "percent_of_heat_by_branch": {"1": 21, "2": 25, "3": 27, "4": 3, "5": 1, "6": 1, "7 to 60": 22}, "modes_that_carry_the_most_heat": [{"branch": 3, "at": "q = (0, 1/7, 0)", "equivalent_wavevectors": 2, "frequency_cm-1": 59, "speed_km_per_s": 6.7, "lifetime_ps": 10, "percent_of_heat": 4.2}, {"branch": 3, "at": "q = (1/9, 0, 0)", "equivalent_wavevectors": 2, "frequency_cm-1": 59, "speed_km_per_s": 6.7, "lifetime_ps": 11, "percent_of_heat": 3.9}, {"branch": 3, "at": "q = (1/9, 0, −1/5)", "equivalent_wavevectors": 2, "frequency_cm-1": 55, "speed_km_per_s": 6.6, "lifetime_ps": 12, "percent_of_heat": 3.8}, {"branch": 3, "at": "q = (0, 1/7, 1/5)", "equivalent_wavevectors": 4, "frequency_cm-1": 89, "speed_km_per_s": 6.7, "lifetime_ps": 4.8, "percent_of_heat": 3.0}, {"branch": 2, "at": "q = (0, 1/7, 0)", "equivalent_wavevectors": 2, "frequency_cm-1": 37, "speed_km_per_s": 4.3, "lifetime_ps": 16, "percent_of_heat": 2.6}, {"branch": 3, "at": "q = (1/9, 1/7, 0)", "equivalent_wavevectors": 4, "frequency_cm-1": 84, "speed_km_per_s": 6.4, "lifetime_ps": 4.5, "percent_of_heat": 2.6}, {"branch": 3, "at": "q = (1/9, 1/7, −1/5)", "equivalent_wavevectors": 4, "frequency_cm-1": 82, "speed_km_per_s": 6.6, "lifetime_ps": 4.1, "percent_of_heat": 2.5}, {"branch": 2, "at": "q = (0, 0, 1/5)", "equivalent_wavevectors": 2, "frequency_cm-1": 39, "speed_km_per_s": 4.3, "lifetime_ps": 14, "percent_of_heat": 2.0}], "heat_capacity_weighted_anharmonic_linewidth_percent_of_frequency": 4.6, "cubic_forces_at_classical_thermal_displacements_percent_of_harmonic": 19, "four_phonon_percent_of_heat_carrying_phonons_scattering": 10, "tunnelling_percent_of_conductivity": 23}, "ground_state": {"method": "r²SCAN+U", "program": "dft", "energy_above_hull_meV_per_atom": 0, "magnetic_order": "antiferromagnetic"}, "notes_on_the_results": {"notes": ["The direction of the lowest principal value lies 25° from a.", "The forces are those of the antiferromagnetic state that was calculated, at 0 K. Its spins or orbitals then have less symmetry than the crystal, so the fit averages the force constants over their domains, and misses the harmonic forces by 0.2%. Heat that the spins carry is left out, and so is their scattering of phonons. That scattering would lower the lattice's part, above all where the spins are disordered. In our test at 300 K, MnF₂, MnO and MnTe, and NiO and Fe₂O₃ with a U, came out at 0.7 to 1.4 times their measured conductivities, but Cr₂O₃ at 3.4 times.", "The conductivity would be 9% higher without four-phonon scattering, and unchanged in the relaxation-time approximation.", "Our own correction for the longest sound waves, which phono3py's mesh samples poorly, gives 14% of the conductivity.", "The grains' walls are taken to scatter every phonon. The conductivity in grains includes 0.78 W/(m K) of tunnelling, which was calculated again with the walls' scattering added to the modes' widths. The values by axis within one grain include tunnelling.", "Tunnelling isn't calculated again for the mean values without four-phonon scattering and with one isotope of each element, but is held at 0.78 W/(m K).", "By the fitted force constants, the lowest optical mode at Γ is 106 cm⁻¹, with 64% of its kinetic energy on Y, 18% on O and 15% on Ge; and the lowest mode of the waves that double the cell, at q = (0, 0, 1/2), is 78 cm⁻¹, moving the atoms mostly along a, with 49% of its kinetic energy on Y, 22% on O, 17% on Ge and 13% on Co. A mode can be low because its atoms are heavy, so these shares needn't show which atom is held most loosely.", "At 600 K its phonons are strongly damped. Heat then also shifts their frequencies, which is left out, and can change the value by a third or more.", "A separate calculation of its harmonic spectrum, by frozen waves, found no imaginary mode at its own wavevectors."]}, "run_times": {"this_property": ["Drawing of randomly displaced supercells: 3 s on 4 vCPUs (AMD EPYC).", "r²SCAN+U single point, 40 runs (spin-polarised): from 77 s (120 atoms, 4 k-points) to 13 min (200 atoms, 2 k-points) on 16 vCPUs (Intel Xeon), summing to 2.0 h.", "PBEsol+U single point, 3 runs (40 atoms, spin-polarised): from 23 s (24 k-points) to 80 s (90 k-points) on 16 vCPUs (Intel Xeon), summing to 2.4 min.", "PBEsol+U search for the lowest filling of the orbitals (40 atoms, 8 k-points, spin-polarised, light settings): 6.3 min on 4 vCPUs (Intel Xeon).", "PBEsol+U relaxation (40 atoms, 24 k-points, spin-polarised, 6 steps): 71 s on 16 vCPUs (Intel Xeon).", "PBEsol+U single point with band energies, 2 runs (40 atoms, 90 k-points, spin-polarised): 88 s (bands at 14 k-points) and 2.1 min (bands at 68 k-points) on 16 vCPUs (Intel Xeon).", "PBEsol+U DFPT permittivity and Born charges with their ground state (40 atoms, 36 k-points, further k-points of its own for the field's response, spin-polarised): 18 min on 16 vCPUs (Intel Xeon).", "phono3py and FourPhonon, phonon Boltzmann transport with three-phonon scattering and randomly sampled four-phonon processes, after a fit of force constants to given forces (20 atoms, 315 three-phonon q-points): 6.6 min on 16 vCPUs (AMD EPYC).", "Together these used 41 vCPU-hours."]}}